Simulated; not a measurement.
{"series": "Scattering at the faces of Mo3Si (A15), flat and bare", "what_changes": "the face", "about": "These values are gathered from the members' own records, and the series may have further members that aren't given here. A pair of members is compared in the methods that have both. The methods disagree on it if two put it in opposite orders, each by more than any stated margin, and it's otherwise too close to tell if one is within that margin. Signs are counted likewise. A percentage is null where the mean size is within the margin. Agreement between methods doesn't show that they're right.", "quantities": [{"quantity": "drift_lost", "methods_and_checks": ["Plane-wave PAW DFT in the DFT code gave the probabilities with which the face reflects each Bloch state at the Fermi level of a half-infinite crystal into each other one. Boltzmann's equation then gave what that costs a current along the face, with the crystal's own band velocities and one mean free path for all states. Nothing is fitted. Each face is flat, and was relaxed in r²SCAN in its smallest repeat. All methods share those structures. Faces and their endings were chosen by their geometry, and not by their energies. drift_lost is 0 for a face that keeps every electron's velocity along it, and 1 for a diffuse one, and it passes 1 where electrons are turned back. One minus it is the specularity that gives a thick film the same resistivity under Fuchs' boundary condition on this crystal's own Fermi surface. That isn't the one that the free-electron formula would fit, nor the share that keeps its wavevector. The added resistivity times the thickness is for one such face on a film that is much thicker than the mean free path, and doesn't depend on that path. Both are means over the current's directions in the face, unless one is named. A point defect's cross-section is the rise in drift_lost over the flat bare face's, times the area for each defect. The atoms are frozen. Left out are roughness on scales beyond the cell, any conduction by surface states or by a covering layer itself, collisions while an electron lingers at the face, and a thin film's own quantised bands. This method missed its lab check. The main method differed from 14 measured rises in resistivity of thin single-crystal films, of 6 elemental metals, by a factor of 1.8 on average (all too low), with a guessed roughness or cover and the other face diffuse. In the one magnet it was over fourfold too low. It differed from 12 measured effects of covering or roughening a face by a factor of 2.0 on average, and on differences between one metal's covers did hardly better than predicting none. Nearly all of those measurements are from one laboratory. No compound has a firm check. Earlier calculations of scattering at faces missed too. For adsorbates in eight small cells, a cutoff of 570 eV, a thicker slab and a denser self-consistent mesh each moved drift_lost by at most 1.5%, four times the summed k-points by at most 3% (but one bare face's by 7%), and a deeper and finer relaxation by at most 6%. Cells 1.5 times as wide moved it by at most 3% for four rough faces and by +13% for an oxidised one, and raised four lone adsorbates' cross-sections by 0 to 23%. A smearing of 0.2 eV can itself change a face's reflections. Quantum wave packets, in tight-binding models fitted to DFT, were run on wide unrelaxed films 4 to 10 nm thick, with a lifetime of 15 fs. Their rise over the bulk's resistivity was the following multiple of this model's for the same finite film: 1.07 to 1.4 for rough Cu(111) and Cu(100), 1.4 to 1.6 for rough Rh(111), 1.6 to 2.4 for rough Mo(100), 0.8 to 0.9 for flat Cu(111), 1.2 to 1.3 for flat Rh(111), and 1.6 to 1.9 for flat Mo(100). On flat Cu(100) they gave a rise of 2 to 4%, where this model gives under 0.5%."], "members": [{"member": "Mo3Si(100), ending in Mo", "r²SCAN": 0.104, "PBEsol": 0.111, "LAK": 0.097}, {"member": "Mo3Si(100), ending in Mo and Si", "r²SCAN": 0.117, "PBEsol": 0.126, "LAK": 0.104}, {"member": "Mo3Si(110), ending in Mo that lies 0.86 Å above the next layer, of Mo (cut 1)", "r²SCAN": 0.333, "PBEsol": 0.346, "LAK": 0.312}, {"member": "Mo3Si(110), ending in Si", "r²SCAN": 0.302, "PBEsol": 0.321, "LAK": 0.284}, {"member": "Mo3Si(111), ending in Mo", "r²SCAN": 1.124, "PBEsol": 1.119, "LAK": 1.105}, {"member": "Mo3Si(111), ending in Si", "r²SCAN": 0.961, "PBEsol": 0.967, "LAK": 0.991}], "agreement": {"margin": 0.02, "all methods": {"on_each_member's_sign": {"agree": 6, "disagree": 0}, "on_each_pair's_order": {"agree": 14, "disagree": 0, "too_close_to_tell": 1}}, "PBEsol against r²SCAN": {"on_each_member's_sign": {"agree": 6, "disagree": 0}, "on_each_pair's_order": {"agree": 14, "disagree": 0, "too_close_to_tell": 1}, "mean_difference": 0.00817, "mean_absolute_difference_as_percent_of_the_mean_size": 2.0, "mean_absolute_difference_in_changes_between_members_as_percent_of_their_mean_size": 1.9}, "LAK against r²SCAN": {"on_each_member's_sign": {"agree": 6, "disagree": 0}, "on_each_pair's_order": {"agree": 14, "disagree": 0, "too_close_to_tell": 1}, "mean_difference": -0.008, "mean_absolute_difference_as_percent_of_the_mean_size": 3.7, "mean_absolute_difference_in_changes_between_members_as_percent_of_their_mean_size": 3.9}}}, {"quantity": "one face's added resistivity times the film's thickness, in µΩ cm nm", "methods_and_checks": ["Plane-wave PAW DFT in the DFT code gave the probabilities with which the face reflects each Bloch state at the Fermi level of a half-infinite crystal into each other one. Boltzmann's equation then gave what that costs a current along the face, with the crystal's own band velocities and one mean free path for all states. Nothing is fitted. Each face is flat, and was relaxed in r²SCAN in its smallest repeat. All methods share those structures. Faces and their endings were chosen by their geometry, and not by their energies. drift_lost is 0 for a face that keeps every electron's velocity along it, and 1 for a diffuse one, and it passes 1 where electrons are turned back. One minus it is the specularity that gives a thick film the same resistivity under Fuchs' boundary condition on this crystal's own Fermi surface. That isn't the one that the free-electron formula would fit, nor the share that keeps its wavevector. The added resistivity times the thickness is for one such face on a film that is much thicker than the mean free path, and doesn't depend on that path. Both are means over the current's directions in the face, unless one is named. A point defect's cross-section is the rise in drift_lost over the flat bare face's, times the area for each defect. The atoms are frozen. Left out are roughness on scales beyond the cell, any conduction by surface states or by a covering layer itself, collisions while an electron lingers at the face, and a thin film's own quantised bands. This method missed its lab check. The main method differed from 14 measured rises in resistivity of thin single-crystal films, of 6 elemental metals, by a factor of 1.8 on average (all too low), with a guessed roughness or cover and the other face diffuse. In the one magnet it was over fourfold too low. It differed from 12 measured effects of covering or roughening a face by a factor of 2.0 on average, and on differences between one metal's covers did hardly better than predicting none. Nearly all of those measurements are from one laboratory. No compound has a firm check. Earlier calculations of scattering at faces missed too. For adsorbates in eight small cells, a cutoff of 570 eV, a thicker slab and a denser self-consistent mesh each moved drift_lost by at most 1.5%, four times the summed k-points by at most 3% (but one bare face's by 7%), and a deeper and finer relaxation by at most 6%. Cells 1.5 times as wide moved it by at most 3% for four rough faces and by +13% for an oxidised one, and raised four lone adsorbates' cross-sections by 0 to 23%. A smearing of 0.2 eV can itself change a face's reflections. Quantum wave packets, in tight-binding models fitted to DFT, were run on wide unrelaxed films 4 to 10 nm thick, with a lifetime of 15 fs. Their rise over the bulk's resistivity was the following multiple of this model's for the same finite film: 1.07 to 1.4 for rough Cu(111) and Cu(100), 1.4 to 1.6 for rough Rh(111), 1.6 to 2.4 for rough Mo(100), 0.8 to 0.9 for flat Cu(111), 1.2 to 1.3 for flat Rh(111), and 1.6 to 1.9 for flat Mo(100). On flat Cu(100) they gave a rise of 2 to 4%, where this model gives under 0.5%."], "members": [{"member": "Mo3Si(100), ending in Mo", "r²SCAN": 2.08, "PBEsol": 2.21, "LAK": 1.94}, {"member": "Mo3Si(100), ending in Mo and Si", "r²SCAN": 2.33, "PBEsol": 2.5, "LAK": 2.1}, {"member": "Mo3Si(110), ending in Mo that lies 0.86 Å above the next layer, of Mo (cut 1)", "r²SCAN": 5.7, "PBEsol": 5.98, "LAK": 5.27}, {"member": "Mo3Si(110), ending in Si", "r²SCAN": 5.17, "PBEsol": 5.56, "LAK": 4.79}, {"member": "Mo3Si(111), ending in Mo", "r²SCAN": 18.84, "PBEsol": 19.05, "LAK": 18.26}, {"member": "Mo3Si(111), ending in Si", "r²SCAN": 16.11, "PBEsol": 16.47, "LAK": 16.38}], "agreement": {"margin": 0.3, "all methods": {"on_each_member's_sign": {"agree": 6, "disagree": 0}, "on_each_pair's_order": {"agree": 14, "disagree": 0, "too_close_to_tell": 1}}, "PBEsol against r²SCAN": {"on_each_member's_sign": {"agree": 6, "disagree": 0}, "on_each_pair's_order": {"agree": 14, "disagree": 0, "too_close_to_tell": 1}, "mean_difference": 0.257, "mean_absolute_difference_as_percent_of_the_mean_size": 3.1, "mean_absolute_difference_in_changes_between_members_as_percent_of_their_mean_size": 1.5}, "LAK against r²SCAN": {"on_each_member's_sign": {"agree": 6, "disagree": 0}, "on_each_pair's_order": {"agree": 14, "disagree": 0, "too_close_to_tell": 1}, "mean_difference": -0.248, "mean_absolute_difference_as_percent_of_the_mean_size": 4.0, "mean_absolute_difference_in_changes_between_members_as_percent_of_their_mean_size": 4.2}}}]}